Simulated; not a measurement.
{"formula": "Li5Ca9(BO3)7F2", "space_group": "P1", "property": "band gap under pressure", "method": {"name": "r²SCAN, from cells of slightly less and more volume with the shape and atoms relaxed, at 0 K", "program": "dft", "known_error": "In our tests of r²SCAN on nine mostly stiff crystals without moments, the gap's dE/d ln V was on average 1.0 eV from the measured one and its dE/dP 7 meV per GPa, though a soft crystal's error per GPa can be many times that."}, "notes": ["The remaining notes are on the crystal's structure and ground state.", "The gap in r²SCAN is typically 20 to 30% too narrow, by our tests."], "caution": "The crystal's structure or ground state is in some doubt; see the notes after the results.", "values": {"gap_slope_with_pressure_meV_per_GPa": 61.1, "gap_slope_with_log_volume_eV": -5.36, "least_direct_gap_slope_with_log_volume_eV": -5.36, "hydrostatic_bulk_modulus_GPa": 87.7}, "structure": {"cell": {"a": 3.545, "b": 12.838, "c": 12.892, "alpha": 60.12, "beta": 88.17, "gamma": 87.96}, "sites": [["Li", "1a", 0, 0, 0], ["Li", "1a", 0.0281, 0.4481, 0.8853], ["Li", "1a", 0.0721, 0.6761, 0.4764], ["Li", "1a", 0.5233, 0.1156, 0.5116], ["Li", "1a", 0.9917, 0.5174, 0.161], ["Ca", "1a", 0.0175, 0.8594, 0.7197], ["Ca", "1a", 0.0532, 0.0941, 0.3313], ["Ca", "1a", 0.4678, 0.5204, 0.3678], ["Ca", "1a", 0.497, 0.7972, 0.9961], ["Ca", "1a", 0.4982, 0.2297, 0.8465], ["Ca", "1a", 0.524, 0.3548, 0.1005], ["Ca", "1a", 0.5417, 0.62, 0.6965], ["Ca", "1a", 0.6018, 0.8839, 0.27], ["Ca", "1a", 0.9971, 0.2518, 0.5878], ["B", "1a", 0.0166, 0.6124, 0.9268], ["B", "1a", 0.0234, 0.7279, 0.2137], ["B", "1a", 0.0411, 0.1377, 0.0949], ["B", "1a", 0.5003, 0.0283, 0.8014], ["B", "1a", 0.5097, 0.3177, 0.3359], ["B", "1a", 0.5574, 0.8501, 0.5031], ["B", "1a", 1.0077, 0.4484, 0.6232], ["O", "1a", 0.0121, 0.4942, 0.0187], ["O", "1a", 0.0123, 0.7074, 0.9477], ["O", "1a", -0.0027, 0.3314, 0.7157], ["O", "1a", 0.0252, 0.6331, 0.8106], ["O", "1a", 0.041, 0.2295, 0.1221], ["O", "1a", 0.0634, 0.5414, 0.6439], ["O", "1a", 0.0928, 0.0208, 0.1887], ["O", "1a", 0.1577, 0.7377, 0.3075], ["O", "1a", 0.4979, 0.011, 0.9162], ["O", "1a", 0.4913, 0.4306, 0.2372], ["O", "1a", 0.5006, 0.9281, 0.7877], ["O", "1a", 0.5027, 0.1428, 0.7056], ["O", "1a", 0.5033, 0.3031, 0.4497], ["O", "1a", 0.5296, 0.8312, 0.6178], ["O", "1a", 0.5344, 0.2175, 0.3231], ["O", "1a", 0.5649, 0.963, 0.4043], ["O", "1a", 0.5781, 0.7524, 0.4851], ["O", "1a", 0.9543, 0.8293, 0.1056], ["O", "1a", 0.9597, 0.6161, 0.2296], ["O", "1a", 0.9655, 0.47, 0.5069], ["O", "1a", 0.9878, 0.1605, 0.9812], ["F", "1a", 0.0246, 0.0719, 0.5425], ["F", "1a", 0.5305, 0.4078, 0.8845]], "relaxed_in": "r²SCAN", "starting_structure": "a measured one from the Crystallography Open Database"}, "ground_state": {"method": "r²SCAN", "program": "dft", "energy_above_hull_meV_per_atom": 5, "band_gap_eV": 4.9, "magnetic_order": "none"}, "notes_on_the_results": {"notes": ["With 2% less and more volume (steps of 0.02 in ln V), and the shape and atoms relaxed, the pressure changes by +1.86 and −1.65 GPa, which is a bulk modulus of 87.7 GPa. Each 1% of volume changes a by 0.40%, b by 0.28% and c by 0.32%, and the angles too.", "The r²SCAN gap changes by +104 meV when squeezed and by −110 meV when stretched, so dE/d ln V is −5.36 eV and dE/dP is 61.1 meV per GPa.", "The gap stays direct, so the least direct gap has nearly the same slope.", "The remaining notes are on the crystal's structure and ground state.", "The crystal's relaxation moved far from the starting structure."]}, "run_times": {"this_property": ["r²SCAN relaxation in a fixed cell, 9 runs (44 atoms, 99 k-points): from 92 s (3 steps) to 3.2 min (6 steps) on 16 vCPUs (AMD EPYC), summing to 21 min.", "r²SCAN single point with band energies, 3 runs (44 atoms, bands at 46 k-points): from 22 s to 38 s (both of those: 24 k-points) on 16 vCPUs (AMD EPYC), summing to 96 s.", "Together these used 5.9 vCPU-hours."]}}